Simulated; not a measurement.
{"formula": "UI2Br2", "space_group": "C2/c", "property": "Bader charges", "method": {"name": "r²SCAN+rVV10, with Bader's analysis of the density", "program": "our DFT code", "known_error": "In our tests on over 100 crystals, our DFT code's and VASP's mean charges of an element differed by 0.01 e in the median, and by about 0.3 e at most, in perchlorates, where our DFT code's match a calculation with all the electrons."}, "notes": ["A Bader charge is not an oxidation state: in a salt it's usually smaller, and in an alloy it also counts how the atoms share the space.", "Our own script averages the atoms' charges, and gives any maximum of the density on a bond between two like atoms of a non-metal or metalloid to those atoms.", "The values leave out spin–orbit coupling.", "The remaining notes are on the crystal's structure and ground state.", "A partly filled 5f shell has several states in r²SCAN, and a calculation can end in one that is up to 0.1 eV per atom above the lowest, with another gap and another ranking of the magnetic orders.", "The ground state's moments on uranium are the spins alone, without the orbital moments that spin–orbit coupling brings. The real moments on uranium, and their order, may be quite different, or they may vanish.", "r²SCAN puts the filled 5f levels of uranium too high and the empty ones too low, so the real gap may be much wider than r²SCAN's, as it was by 1.5 to 2 eV in our tests of three dioxides.", "With spin–orbit coupling a gap in r²SCAN+rVV10 is usually too narrow, so it needn't be nearer the real one than the gap without.", "r²SCAN+rVV10 can choose the wrong magnetic order, or give one to a crystal that really has none."], "caution": "The crystal's structure or ground state is in some doubt; see the notes after the results.", "structure": {"cell": {"a": 13.503, "b": 8.225, "c": 7.27, "beta": 90.72}, "sites": [["U", "4e", 0, 0.1437, 0.25], ["I", "8f", 0.134, 0.3823, 0.104], ["Br", "8f", 0.1154, 0.1077, 0.5847]], "relaxed_in": "r²SCAN+rVV10", "starting_structure": "a calculated one, made by putting other elements into a structure from the Materials Project or the Crystallography Open Database and relaxing it with the learned potential PET-OMat"}, "values": {"mean_charges_e": {"U": 2.09, "I": -0.45, "Br": -0.59}, "mean_basin_volumes_Å3": {"U": 21.1, "I": 51.4, "Br": 38.5}}, "ground_state": {"method": "r²SCAN+rVV10", "program": "our DFT code", "energy_above_hull_meV_per_atom": 30, "magnetic_order": "ferromagnetic", "kind_of_order_is_decided_in_this_method": false}, "notes_on_the_results": {"notes": ["The remaining notes are on the crystal's structure and ground state.", "The crystal's relaxation moved far from the starting structure.", "The magnetic order is undecided, since an order that lay near or below parallel spins in rougher runs has no final run on this structure."]}, "run_times": {"this_property": ["Our DFT code, r²SCAN+rVV10 single point with Bader charges (20 atoms, 60 k-points, spin-polarised): 14 min on 32 vCPUs (Intel Xeon)."]}}